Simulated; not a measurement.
{"formula": "Rb3Pb2PaO6", "space_group": "P-3m1", "property": "orbital make-up of the electronic states", "method": {"name": "r²SCAN, with Löwdin's projections of the states", "program": "our DFT code", "known_error": "In our tests on 61 crystals, our DFT code and VASP agreed within 0.05 eV on a centre and 1 point on a share nine times in ten, but another choice of orbitals often changes a share by 10 to 60% of itself, and typically moves a centre by 0.1 eV, or by 0.3 for an early metal's d and 0.7 for a metal's p."}, "notes": ["Our DFT code projects the states on free atoms' orbitals, made orthogonal by Löwdin's method, and our own script averages over energy, so counts and shares are approximate.", "A shell's centre is the mean energy of the middle 80% of its filled states, over all its element's atoms, and its marks are the means around their 10% and 90% points. Its count includes its share of the bonds, so a formally empty shell has one too.", "What a shell has below the lowest energy that is counted, as in the 2s bands of N, O and F, is left out, so its count can be short.", "Energies are from the valence-band top, and states are counted down to −12 eV, or −17 for Rb 4p and Pb 6s. A shell may have gaps between its marks, so its centre is a mean and needn't be a level. Weight in a distant band can pull a mark far out, and the centre too.", "In reality the 5f states of Pa are much changed by spin–orbit coupling and by correlation, which are left out, so their figures are only a rough guide.", "The shares of the highest filled and the lowest empty state are means over any states that are degenerate with them. Those within 0.3 eV can differ, since a flatter band nearby can outweigh that state.", "The rest of the states lies in shells that aren't named, such as most elements' outer s, or in no orbital, as between the atoms. Most metals' empty p shells aren't projected on, so their neighbours' counts and shares take in part of that weight.", "The d shell of Pa is wide enough to take in part of the neighbours' states, so its weight in the filled states can be too high.", "These states are calculated without spin–orbit coupling, which would split Pb 6p and Rb 4p.", "The remaining notes are on the crystal's structure and ground state.", "Few compounds of Pa have been made, so a missing competing phase is likelier than usual.", "Where empty 5f levels set the gap, that in r²SCAN can be far narrower than a hybrid functional's, and we haven't tested it against measurement.", "With spin–orbit coupling a gap in r²SCAN is usually too narrow, so it needn't be nearer the real one than the gap without."], "values": {"filled_shells": {"Rb 4p": {"electrons_per_atom": 5.9, "centre_eV": -9.73, "lower_mark_eV": -10.2, "upper_mark_eV": -9.5}, "Pb 6s": {"electrons_per_atom": 1.6, "centre_eV": -6.08, "lower_mark_eV": -8.1, "upper_mark_eV": -1.1}, "Pb 6p": {"electrons_per_atom": 1.4, "centre_eV": -2.11, "lower_mark_eV": -4.3, "upper_mark_eV": -0.4}, "Pa 6d": {"electrons_per_atom": 1.8, "centre_eV": -2.55, "lower_mark_eV": -5.2, "upper_mark_eV": -1.7}, "Pa 5f": {"electrons_per_atom": 1.5, "centre_eV": -1.58, "lower_mark_eV": -2.6, "upper_mark_eV": -0.6}, "O 2p": {"electrons_per_atom": 4.9, "centre_eV": -1.63, "lower_mark_eV": -3.5, "upper_mark_eV": -0.5}}, "shares_within_0.3_eV_of_the_valence_band_top_percent": {"O 2p": 66, "Pb 6p": 12, "Pb 6s": 9, "Pa 5f": 5, "the rest": 8}, "shares_within_0.3_eV_of_the_conduction_band_bottom_percent": {"Pb 6p": 45, "Pa 5f": 17, "O 2p": 8, "Pb 6s": 2, "Pa 6d": 1, "the rest": 27}, "shares_of_the_highest_filled_state_percent": {"O 2p": 60, "Pb 6p": 15, "Pb 6s": 11, "Pa 5f": 6, "the rest": 8}, "shares_of_the_lowest_empty_state_percent": {"Pb 6p": 45, "Pa 5f": 19, "O 2p": 9, "the rest": 27}}, "structure": {"cell": {"a": 6.252, "c": 7.477}, "sites": [["Rb", "1a", 0, 0, 0], ["Rb", "2d", "1/3", "2/3", 0.3553], ["Pb", "2d", "1/3", "2/3", 0.8252], ["Pa", "1b", 0, 0, 0.5], ["O", "6i", 0.1633, 0.8367, 0.6709]], "relaxed_in": "r²SCAN", "starting_structure": "a calculated one from the Alexandria database"}, "ground_state": {"method": "r²SCAN", "program": "our DFT code", "energy_above_hull_meV_per_atom": 0, "magnetic_order": "none"}, "notes_on_the_results": {"notes": ["The highest energy at which Rb 4p holds most of the states is −9.42 eV, and the next band begins 2.20 eV above that."]}, "run_times": {"this_property": ["Our DFT code, r²SCAN single point with density of states (12 atoms, 100 k-points, 800-point k-mesh for the density of states): 21 s on 16 vCPUs (Intel Xeon)."]}}